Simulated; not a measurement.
{"defect": "a dangling bond on Si, backed by two O and one Si", "passivant": "SH", "place": "0.9 Å into the amorphous SiO₂ from interface 1, Si(001) under SiO₂", "stack": "SiO₂ on Si(001) (model 2)", "series": ["one dangling bond's passivants (at H134, a dangling bond on Si, backed by two O and one Si) in a stack of SiO₂ on Si(001) (model 2), by the passivant"], "model": "The clean cell has 257 atoms and is 12.2 × 12.2 Å in the plane. It repeats 18 Å of Si and 12 Å of amorphous SiO₂, with no vacuum. In the plane the Si has r²SCAN's lattice constant (a = 5.444 Å). The film is one small, fully bonded network of about 2.2 g/cm³, which stands in for the glass. The channel's atoms with one, two and three bonds to O number 5, 4 and 3 at interface 1, and 3, 4 and 5 at interface 2. The cell is one of 48 networks that were annealed by switching bonds under a model of springs, with six H atoms on chosen sorts of site. The learned potential PET-MAD relaxed the lowest, and r²SCAN chose among eight for a low energy, a clean gap, a small field in the channel and a usual density. The cell was aged until 47 anneals and pushes with PET-MAD proposed nothing that r²SCAN put 0.01 eV lower. r²SCAN then relaxed its atoms and its period. A real interface has many local structures, and this is only one.", "method": "Plane-wave PAW DFT in our DFT code, with waves that fade out about a cutoff of 510 eV and end at 561, the one k-point (¼, ¼, ¼) and 0.01 eV of Gaussian smearing. The meta-GGA r²SCAN and the screened hybrid HSE06 each relaxed all the atoms, at a fixed lattice. The learned potential PET-MAD, which knows no charge, relaxed 11 starts of the bare defect and 50 with the passivant, and proposed their forms. Rough neutral single points, and then the relaxed states' orbitals, suggested which charges could be stable with the Fermi level between about -1.6 and 2.7 eV on HSE06's scale below. No charge past ±4 was tried, nor past ±2 in a cell that differs from the clean one only by an O atom or an added H. r²SCAN relaxed the likeliest forms, and any that were built by rule, with the charge +1, 0 or −1 when bare and 0 with the passivant. In each charge that the passivated one held, it also relaxed any new form among the lowest two that another learned potential found from those forms and 32 or more distortions. For the passivated defect that search had two rounds, whose starts and forms are counted together, repeats included. The second had more and other distortions, and handed up to twice as many forms to r²SCAN. HSE06 relaxed the lowest of them, and further starts. Each charge's lowest state was then solved again with a free spin and a search for lower electronic states. A charge counts only if it stays at the defect, and its periodic images are removed by this study's own solution of Komsa and Pasquarello's model for layered dielectrics. The single points are only of the charges that HSE06 holds. So small a cell can't show a shallow level. A layer's band edges are calculated apart, in the same functional on a k-mesh, and lined up by the potential at its inner atoms. They are the bulk material's, and lack a thin layer's confinement, though a monolayer's are those of the lone sheet. A crystal's have r²SCAN's shift from spin–orbit coupling, which nothing else has, and a glass's lie in the tails of its bands. No energy has vibrations or temperature.", "known_errors": "Against 10 measured activation energies of H₂'s reaction with dangling bonds and of the H's loss, with zero-point terms, HSE06 was 0.35 eV off on average (16% of their size). That missed our marks, but beat predicting no change between like cases. The others' mean misses were: HISS 0.36 eV (17%), r²SCAN 0.39 eV (18%). At the Si and Ge of a channel, its barriers counted from H₂ in the gas were on average 0.33 eV too low (21%), and its energies to free an H atom 0.48 eV too high (18%). Some of the measured barriers count from H₂ dissolved in the oxide, which could move that first error by 0.1 eV (6%) either way. Those are all in Si, SiGe, SiC or SiO₂, and no other material's, passivant's or step's energy was checked. r²SCAN's anharmonic X–H stretches were on average 2.6% from 12 measured ones, some of them on free surfaces. That failed our check, as it did no better between like cases than predicting no change. Against 10 measured levels of dangling bonds at Si and SiC under SiO₂, HSE06 was 0.58 eV off on average (28% of the gap). That failed our check, as it did no better between like cases than predicting no change. On Si its +1/0 levels were on average 0.31 eV too low (28%), and its 0/−1 levels 0.13 eV too high (12%). On SiC those of a C adatom over a second-layer C, which may not be the measured centre, were 2.01 eV too high (62%). Against 46 measured levels of main-group defects in bulk crystals, placed in the middle of such stacks' channels, HSE06 gave a value for 43, and was 0.13 eV off on average (7% of the gap). That missed our marks, but beat predicting no change between like cases. Against 24 measured levels of transition metals placed likewise, HSE06 was 0.18 eV off on average (13% of the gap). That passed our check. Against 9 measured levels in insulators, which are less surely assigned, HSE06 gave a value for 7, and was 0.54 eV off on average (8% of the insulator's calculated gap), mostly too low. That missed our marks, but beat predicting no change between like cases. Against 36 measured valence offsets at insulators, HSE06 was 0.73 eV off on average (36% of their size), mostly too low. That missed our marks, but beat predicting no change between like cases. HSE06's isotropic hyperfine couplings were a median of 22% from 9 measured ones. That missed our marks, but beat predicting no change between like cases. This stack's HSE06 barrier for holes from Si into amorphous SiO₂, as a mean over its interfaces, is 0.73 eV (16%) under the median of 4 laboratories' measurements. This stack's HSE06 barrier for electrons from the valence edge of Si into amorphous SiO₂, as a mean over its interfaces, is 0.51 eV (12%) under the median of 2 laboratories' measurements. A 4×4 k-mesh moved r²SCAN's formation energies of seven defects by up to 0.03 eV (about 1%) in a stack on Si that is 12 Å wide, and a Si vacancy's by 0.18 eV (about 5%) in one of 11 Å. The search for forms had one round unless the method says two, and it can miss a lower one, above all in a glass. After one round, a harder search put some charge over 0.1 eV lower in r²SCAN in 18 of 70 random defects, by 0.55 eV on average (19% of those formation energies) and up to 1.3. After two, a third round did so in 8 of 50 others, by 0.47 eV on average (23% of those formation energies) and up to 1.0. A state with fewer than two unpaired electrons had our DFT code's light search for lower electronic states, and its standard one lowered none of 180 such states. In 139 defects, VASP's r²SCAN levels on the same structures differed by 0.02 eV on average (0.8% of the first layer's HSE06 gap). In 73 cases drawn at random, a wider search from another seed found a passivated form over 0.1 eV lower in r²SCAN for 21, by up to 3.44 eV (74% of its binding energy). In 69 cases, VASP's r²SCAN binding energy on the same structures differed by 0.03 eV on average (0.5%).", "notes": ["The stack was built round an H atom at this site, so a larger passivant may have less room than one that was there as the insulator grew.", "In each charge the search preferred forms in which the passivant stays as a cap on that atom. One with other bonds can be lower.", "Where a charge has rebonded, that goes into its binding and reaction energies too.", "Bare: In HSE06's charge +1 every held start rebonded, so that the defect left the site at which it was made, or spread into the glass. A level to a charge that stayed includes that rearrangement, which needn't be undone when the carrier returns.", "Bare: In r²SCAN charge 0 lies 1.61 eV lower, by its relaxation alone, once the defect has moved to a site nearby, which isn't counted here.", "Bare: In r²SCAN charge −1 lies 1.92 eV lower, by its relaxation alone, once the defect has moved to a site nearby, which isn't counted here.", "Bare: The defect may have further levels in its own layer's wider gap, since a charge whose orbital lies in the bands of Si can't be kept on it here.", "Bare: At a level outside the gap of Si, one of the two charges would in time give its carrier to those bands. It stays at the defect here, since this thin cell's gap is wider or its own atoms hold it.", "With the passivant: No other charge was run, as no form had an orbital at the defect that could take one in that range. This cell can't show a shallow level.", "With the passivant: The defect may have further levels in its own layer's wider gap, since a charge whose orbital lies in the bands of Si can't be kept on it here.", "With the passivant: In charge 0 it lies 2.5 Å into the amorphous SiO₂ from interface 1, Si(001) under SiO₂."], "conventions": "Edges, levels and orbitals count from each functional's own valence edge of Si, where that layer comes nearest to the bare defect. A built-in field makes that edge vary with depth, which moves any energy that changes the charge. A binding energy is what it takes to remove the passivant, and a reaction energy is negative where passivation gives energy off. A solid element has its r²SCAN structure, a dense k-mesh, and no spin unless it's Cr, Mn, Fe, Co or Ni. An energy at an edge or at mid-gap has the Fermi level there in Si, and each defect in its lowest held charge. Atoms keep their numbers in the clean stack, added ones follow those, and z runs across the layers. Each near atom is at its periodic image nearest the defect, so a bond may cross the cell's edge. An IAO charge is an atom's charge in our DFT code's intrinsic atomic orbitals.", "band_edges_eV": {"HSE06": {"Si": {"valence": 0.0, "conduction": 1.13}, "amorphous SiO₂": {"valence": -3.77, "conduction": 3.71}}, "HISS": {"Si": {"valence": 0.0, "conduction": 1.41}, "amorphous SiO₂": {"valence": -4.25, "conduction": 4.29}}, "TASK": {"Si": {"valence": 0.0, "conduction": 1.0}, "amorphous SiO₂": {"valence": -3.49, "conduction": 5.01}}, "r²SCAN": {"Si": {"valence": 0.0, "conduction": 0.76}, "amorphous SiO₂": {"valence": -3.16, "conduction": 3.2}}, "G₀W₀ from HSE06, in the bulk crystal, on HSE06's scale, with no like correction to the defect's levels": {"known_error": "G₀W₀'s edges aren't shown to be better than the hybrids'. It has no vertex terms or vibrations, its gap of Si is 1.41 eV, or 26% over the 1.12 measured at room temperature, and a start from r²SCAN made seven crystals' gaps 6 to 15% narrower.", "Si": {"valence": -0.55, "conduction": 0.86}}}, "binding_energy_eV": {"against a free SH radical": {"with both in charge 0": {"HSE06": 3.37, "HISS": 3.42, "r²SCAN": 3.51}, "at the valence edge": {"HSE06": 1.62, "HISS": 1.45, "r²SCAN": 1.98}, "at mid-gap": {"HSE06": 2.18, "HISS": 2.16, "r²SCAN": 2.36}, "at the conduction edge": {"HSE06": 2.75, "HISS": 2.86, "r²SCAN": 2.74}}}, "reaction_energy_at_mid-gap_eV": {"exchanging atoms with orthorhombic S₈ and H₂ molecules": {"HSE06": -0.84, "HISS": -0.92, "r²SCAN": -0.92}, "from H₂S, giving off 1/2 H₂": {"HSE06": -0.41, "HISS": -0.43, "r²SCAN": -0.64}}, "effect on the gap of Si": {"bare, it has the charge +1 across the gap, as a fixed charge or an ionised donor; with the passivant, it is neutral across the gap": ["HSE06", "HISS", "r²SCAN"]}, "lowest_held_charges_as_the_Fermi_level_rises_through_that_gap": {"bare": {"HSE06": ["+1"], "HISS": ["+1"], "TASK": ["+1"], "r²SCAN": ["+1"]}, "passivated": {"HSE06": ["0"], "HISS": ["0"], "r²SCAN": ["0"]}}, "charge_transition_levels_eV": {"bare": {"+1/0, which are never the lowest together in HSE06": {"HSE06": 1.75, "HISS": 1.96, "TASK": 1.69, "r²SCAN": 1.53}, "+1/−1": {"HSE06": 1.53, "HISS": 1.82, "TASK": 1.45, "r²SCAN": 1.29}, "0/−1, which are never the lowest together in HSE06": {"HSE06": 1.31, "HISS": 1.68, "TASK": 1.21, "r²SCAN": 1.05}}, "passivated": "No deep level was found."}, "agreement_of_the_functionals": {"spread_of_the_binding_energy_at_mid-gap": "0.20 eV, or 9% of HSE06's binding energy", "all_give_the_reaction_with_the_elements_one_sign": true, "all_give_one_effect_on_the_gap": true}, "bare_at_mid-gap_in_HSE06": [{"charge": "+1", "net_spin_moment_mu_B": 0, "atoms": [{"atom": "Si133", "bonds_angstrom": {"O234": 1.628, "O215": 1.642, "O256": 1.655, "Si126": 2.421}, "bond_angles_degrees": [105.8, 108.0, 109.0, 109.1, 112.2, 112.7], "iao_charge": 1.48, "iao_charge_in_the_clean_stack": 1.17}, {"atom": "Si120", "bonds_angstrom": {"Si109": 2.289, "Si107": 2.32, "Si5": 2.333}, "bond_angles_degrees": [105.5, 121.0, 124.6], "iao_charge": 0.16, "iao_charge_in_the_clean_stack": 0.48}, {"atom": "O256", "bonds_angstrom": {"Si133": 1.655, "Si115": 1.688}, "bond_angles_degrees": [136.8], "iao_charge": -0.89, "iao_charge_in_the_clean_stack": -0.87}], "new_bonds_angstrom": {"Si133–O256": 1.66}, "broken_bonds_angstrom": {"Si120–O256": 3.2}, "largest_move_of_a_host_atom_angstrom": {"within 5 Å": 1.17, "beyond": 0.24}, "localised_orbitals": [{"eV": 0.29, "spin": "both", "filling": 0.0, "share_on_the_near_atoms": 0.5, "largest_shares": {"Si120": 0.41}}], "included_correction_for_periodic_images_eV": 0.01}], "passivated_in_HSE06": [{"charge": "0", "net_spin_moment_mu_B": 0, "atoms": [{"atom": "S258", "bonds_angstrom": {"H259": 1.347, "Si133": 2.157}, "bond_angles_degrees": [89.7], "iao_charge": -0.32}, {"atom": "H259", "bonds_angstrom": {"S258": 1.347}, "iao_charge": 0.12}, {"atom": "Si133", "bonds_angstrom": {"O234": 1.639, "O215": 1.647, "S258": 2.157, "Si126": 2.477}, "bond_angles_degrees": [103.6, 105.1, 109.2, 111.4, 113.1, 113.6], "iao_charge": 1.2, "iao_charge_in_the_clean_stack": 1.17}], "new_bonds_angstrom": {"Si133–S258": 2.16, "S258–H259": 1.35}, "largest_move_of_a_host_atom_angstrom": {"within 5 Å": 0.13, "beyond": 0.07}, "localised_orbitals": [{"eV": -2.15, "spin": "both", "filling": 1.0, "share_on_the_near_atoms": 0.36, "largest_shares": {"S258": 0.27}}], "included_correction_for_periodic_images_eV": 0.0, "near_atoms_angstrom": {"S258": [-0.1, 0.71, 0.46], "H259": [0.04, -0.5, 1.03], "Si133": [0.06, -0.21, -1.49], "O234": [-0.97, -1.48, -1.4], "O215": [1.61, -0.76, -1.58], "Si9": [-1.88, -2.22, -0.26], "O246": [-0.97, -2.61, 1.04], "Si153": [2.99, 0.06, -1.38], "O244": [-0.23, 3.22, -0.69], "O243": [-3.19, -1.32, 0.07], "O211": [2.64, 1.59, -1.72], "Si126": [-0.53, 1.39, -3.29], "Si146": [-1.29, 3.07, -1.89], "Si2": [0.07, -3.8, 1.41], "O247": [0.99, -4.06, 0.09], "Si140": [0.84, 4.11, 0.11], "O203": [-0.95, 0.3, 4.09], "H141": [0.65, 3.96, 1.56], "O197": [-2.75, 3.13, 1.35], "O216": [0.97, -3.35, 2.69], "O256": [0.6, -1.92, -4.48]}}], "hydrogen's_vibrations_in_r²SCAN": {"charge": "0", "stretches_with_only_that_bond's_atoms_moving_per_cm": [{"bond": "S258–H259", "length_angstrom": 1.349, "with_H": {"harmonic": 2638, "anharmonic_fundamental": 2544}, "with_D": {"harmonic": 1894, "anharmonic_fundamental": 1845}}]}, "higher_forms_with_the_passivant": {"charge 0": {"r²SCAN": [{"eV_higher": 0.13, "net_spin_moment_mu_B": 0, "new_bonds_angstrom": {"Si133–S258": 2.15, "S258–H259": 1.34}}]}}, "run_times": ["r²SCAN relaxation in our DFT code, 9 runs (256 to 257 atoms): 65 to 170 s each on 16 vCPUs (AMD EPYC).", "search of the defect's forms with the learned potential PET-MAD, 3 runs (256 to 258 atoms): 317 to 422 s each on 16 vCPUs (AMD EPYC).", "r²SCAN single point with a search for lower states in our DFT code, 4 runs (256 to 257 atoms): 113 to 255 s each on 16 vCPUs (AMD EPYC).", "r²SCAN rough single points on the proposed forms in our DFT code, 6 runs (256 to 258 atoms): 18 to 163 s each on 16 vCPUs (AMD EPYC, Intel Xeon, Intel Xeon 6975P-C).", "r²SCAN relaxation in our DFT code (256 atoms): 20 s on one H200.", "HSE06 relaxation in our DFT code, 4 runs (256 to 257 atoms): 17 to 28 s each on one H200.", "HSE06 single point with a search for lower states in our DFT code, 3 runs (256 to 257 atoms): 31 to 37 s each on one H200.", "HSE06 single point with a search for lower states in our DFT code, 2 runs (256 to 258 atoms): 35 to 52 s each on one H100.", "HISS single point with a search for lower states in our DFT code, 2 runs (256 to 258 atoms): 52 to 71 s each on one H100.", "HISS single point with a search for lower states in our DFT code, 3 runs (256 to 257 atoms): 46 to 67 s each on one H200.", "TASK single point with a search for lower states in our DFT code, 4 runs (256 to 257 atoms): 122 to 213 s each on 16 vCPUs (AMD EPYC).", "r²SCAN relaxation in our DFT code, 7 runs (258 atoms): 10 to 13 s each on one H100.", "relaxations with a learned potential, and not DFT, 2 runs (258 atoms): 3 to 7 s each on one shared H100.", "r²SCAN single point with a search for lower states in our DFT code (258 atoms): 12 s on one H100.", "HSE06 relaxation in our DFT code (258 atoms): 15 s on one H100.", "r²SCAN displacements of hydrogen in our DFT code (258 atoms): 389 s on 16 vCPUs (AMD EPYC 9755)."]}